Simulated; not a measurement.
{"material": "amorphous ZnSnO₃", "defect": "interstitial C", "method": "These results are calculated by density functional theory, in the hybrid HSE06 unless a key names another functional. The film is modelled by 6 periodic cells, with no surface, which were chosen from 8 for a low energy and a wide gap. First the learned potential PET-MAD-S 1.6 quenched them from the melt at about 60 K/ps, with springs to keep hot anions from pairing. r²SCAN then aged each by keeping whichever of over 100 local disturbances lowered it, and r²SCAN+rVV10 relaxed it to zero stress. Plain r²SCAN then relaxed its atoms once more. Each site is a random hollow of a cell. The film only relaxes about the defect, and isn't melted or annealed with it, so an impurity that was there during growth may be bonded otherwise. The search can move the defect by a bond or more, and to another place at each charge. Our plane-wave PAW DFT code relaxed each charge at fixed volume and spin, first in r²SCAN (500 eV) from distorted starts and from the neighbouring charges' structures, and then in HSE06 (450 eV) from the best of those, at the k-point (¼, ¼, ¼), with Γ too for the band edges. Spin–orbit coupling and zero-point motion are left out. Charged cells have Kumagai and Oba's correction, and vertical levels that of Gake et al., both in our own code, with the film's dielectric constants from perturbation theory in r²SCAN, at Γ in one to three of its cells.", "known_error": "In our tests, mostly on vacancies, H and main-group guests in oxides and nitrides, a site's thermodynamic level in HSE06 moved by 0.05 eV in VASP at the same structures (root mean square), by 0.2 in a cell four times as large, and by 0.2 with 60% more starts, which moved a mean of six sites by 0.1. Most hardly moved, and a few by 1 eV or more. Those starts moved HSE06's vertical levels by 0.4 eV, and formation energies in both HSE06 and r²SCAN by 0.2, apart from two sites in Si₃N₄. Where we compared them, HSE06's gaps of such cells lay from about 1.5 eV under measured ones (SiO₂ and AlN) to about 1 over (Nb₂O₅), so whether a level near an edge is in a real film's gap isn't settled.", "check_against_measurements": "In HSE06, eleven vertical levels in amorphous oxides were 0.9 eV from measured absorption, photoemission and detrapping energies (root mean square), which misses our bar of 0.6, though an absorption also has the attraction that these leave out. The error in a change was 1.2 eV, against 2.1 for predicting none. HSE06's thermodynamic levels in two silicate glasses failed against redox potentials in melts: under 80% of pairs were in order, and changes were worse than predicting none. A melt compensates each charge and these cells don't, and the errors follow the defect's charge, by about 1 eV for each unit.", "definitions": "A level is the Fermi level at which two relaxed charges are equal in energy, whatever barrier lies between them. A vertical level keeps the atoms of its first charge, and has no attraction between electron and hole. Each method's edges are its own highest filled and lowest empty levels of the same cell with nothing added. They can be tail states, and they and the film's own traps can lie on the miscoordinated atoms that a fast quench leaves. U is the level at which a charge gains an electron less that at which it loses one. It is given only at sites where every carrier is on or beside the defect, and the spin on the C changes in both steps with no bond between anions made or broken, so its mean needn't be the difference of the mean levels. A carrier counts as spread if under about half of it lies in a sphere of 15 atoms' volume. So small a cell can't hold a shallow, hydrogen-like state. A state with no unpaired electron is spin-restricted. Each method has its own state of each charge, which is the lowest that it found, except that one with a spread carrier has to be 0.7 eV lower to count, and one with a carrier trapped elsewhere 0.5 eV. Charges that weren't tried can be lower, as the film itself can trap further carriers. A bond is any contact within 0.45 Å of the covalent radii's sum that no third atom bridges at over 80°. Formation energies have the Fermi level at the method's own valence edge, and exchange atoms with graphite. They leave out what the glass itself gained, where undoing the defect shows a gain. If the C held all the change, its formal valence would be the charge. An atom's spin or share is that in its Voronoi cell.", "charges_tried": ["+4", "+3", "+2", "+1", "0", "−1", "−2", "−3", "−4"], "site": "1 of 6", "place_angstrom": [6.66, 0.99, 9.8], "the_host_cells_atoms_by_number_of_bonds_in_r2scan": {"O": {"2": 1, "3": 37, "4": 25}, "Sn": {"4": 1, "5": 3, "6": 17}, "Zn": {"4": 13, "5": 8}}, "structure_before_relaxing_made_from_the_r2scan_host": {"lattice_angstrom": [[10.799, 0.252, 0.291], [0.252, 10.941, -0.074], [0.291, -0.074, 10.643]], "positions_angstrom": {"O1": [6.51, 0.92, 1.59], "O2": [8.51, 8.46, 8.79], "O3": [3.35, 7.03, 10.05], "O4": [1.83, 7.25, 5.17], "O5": [8.7, 5.5, 8.69], "O6": [9.95, 6.02, 1.6], "O7": [6.91, 10.3, 9.82], "O8": [4.83, 1.74, 10.33], "O9": [7.88, 2.51, 9.58], "O10": [3.38, 1.54, 7.78], "O11": [5.25, 3.6, 7.55], "O12": [9.6, 1.03, 5.96], "O13": [0.93, 9.76, 4.57], "O14": [3.6, 4.59, 0.73], "O15": [1.62, 7.01, 1.68], "O16": [9.94, 3.93, 10.55], "O17": [7.92, 3.6, 6.75], "O18": [5.85, 6.64, 6.92], "O19": [7.98, 9.49, 5.99], "O20": [0.37, 5.46, 3.86], "O21": [3.72, 10.07, 10.21], "O22": [7.04, 3.66, 1.33], "O23": [10.04, 3.41, 4.67], "O24": [1.67, 1.72, 10.28], "O25": [6.2, 4.75, 9.78], "O26": [8.6, 6.66, 6.14], "O27": [9.25, 11.02, 8.39], "O28": [8.6, 8.75, 1.28], "O29": [1.96, 3.29, 6.01], "O30": [10.8, 5.48, 7.01], "O31": [9.49, 2.58, 2.19], "O32": [4.8, 1.53, 5.27], "O33": [3.15, 5.47, 6.84], "O34": [3.21, 10.28, 5.42], "O35": [1.3, 3.38, 1.96], "O36": [5.71, 9.14, 1.21], "O37": [1.4, 10.39, 7.95], "O38": [10.59, 8.8, 6.87], "O39": [5.91, 4.59, 4.98], "O40": [3.18, 5.03, 4.1], "O41": [9.2, 10.91, 3.46], "O42": [5.79, 10.15, 3.89], "O43": [6.98, 7.64, 3.64], "O44": [5.98, 7.48, 9.57], "O45": [0.38, 8.91, 0.02], "O46": [1.98, 4.32, 9.0], "O47": [11.11, 6.68, 9.24], "O48": [5.64, 9.64, 7.41], "O49": [2.97, 8.11, 7.64], "O50": [1.06, 10.74, 1.96], "O51": [4.67, 7.82, 4.86], "O52": [1.94, 1.51, 4.16], "O53": [9.42, 0.45, 0.53], "O54": [4.78, 3.0, 2.86], "O55": [8.41, 5.19, 3.49], "O56": [4.76, 6.61, 2.02], "O57": [3.22, 8.94, 2.57], "O58": [7.09, 2.25, 4.18], "O59": [9.94, 8.42, 3.5], "O60": [6.85, 1.24, 7.35], "O61": [3.83, 0.55, 2.27], "O62": [10.58, 2.77, 7.88], "O63": [7.37, 6.58, 0.84], "Sn64": [2.48, 10.59, 3.38], "Sn65": [10.82, 4.52, 8.84], "Sn66": [9.68, 7.17, 7.73], "Sn67": [8.8, 1.93, 7.72], "Sn68": [8.12, 4.8, 10.51], "Sn69": [9.74, 9.96, 5.19], "Sn70": [7.51, 10.16, 7.87], "Sn71": [2.51, 0.41, 9.1], "Sn72": [6.2, 2.79, 5.97], "Sn73": [8.1, 1.92, 0.8], "Sn74": [10.1, 9.98, 1.9], "Sn75": [10.3, 4.42, 2.87], "Sn76": [1.59, 5.22, 5.44], "Sn77": [5.09, 10.94, 0.46], "Sn78": [5.5, 1.13, 3.38], "Sn79": [1.82, 8.97, 6.3], "Sn80": [7.45, 8.41, 10.55], "Sn81": [4.7, 6.2, 0.04], "Sn82": [5.17, 8.38, 2.98], "Sn83": [8.53, 7.08, 2.59], "Sn84": [4.56, 5.96, 5.49], "Zn85": [5.11, 9.93, 5.66], "Zn86": [2.45, 8.61, 0.64], "Zn87": [6.69, 4.13, 3.25], "Zn88": [0.41, 2.14, 5.58], "Zn89": [4.82, 8.05, 8.12], "Zn90": [9.0, 1.83, 4.1], "Zn91": [2.35, 6.45, 8.49], "Zn92": [0.93, 7.38, 3.45], "Zn93": [10.67, 10.22, 9.44], "Zn94": [3.22, 3.55, 7.62], "Zn95": [0.45, 1.55, 1.29], "Zn96": [11.11, 7.16, 0.51], "Zn97": [2.97, 1.35, 5.91], "Zn98": [5.0, 3.22, 0.96], "Zn99": [6.78, 5.19, 7.82], "Zn100": [5.9, 2.32, 8.89], "Zn101": [7.08, 7.7, 5.61], "Zn102": [2.95, 5.79, 2.3], "Zn103": [2.87, 3.06, 3.32], "Zn104": [9.0, 4.88, 5.54], "Zn105": [2.08, 3.57, 0.09], "C106": [6.66, 0.99, 9.8]}}, "gap_in_hse06_ev": 2.4, "gap_in_r2scan_ev": 1.2, "levels": [{"charges": "+4/+3", "above_valence_edge_in_hse06_ev": null, "below_conduction_edge_in_hse06_ev": null, "notes_on_hse06": ["Here there is no value, as a carrier is spread over the cell at charge +3."]}, {"charges": "+3/+2", "above_valence_edge_in_hse06_ev": null, "below_conduction_edge_in_hse06_ev": null, "notes_on_hse06": ["Here there is no value, as a carrier is spread over the cell at charge +3."]}, {"charges": "+2/+1", "above_valence_edge_in_hse06_ev": null, "below_conduction_edge_in_hse06_ev": null, "notes_on_hse06": ["Here there is no value, as a carrier is spread over the cell at charge +1."]}, {"charges": "+1/0", "above_valence_edge_in_hse06_ev": null, "below_conduction_edge_in_hse06_ev": null, "notes_on_hse06": ["Here there is no value, as a carrier is spread over the cell at charge +1."]}, {"charges": "0/−1", "above_valence_edge_in_hse06_ev": 2.63, "below_conduction_edge_in_hse06_ev": -0.23, "above_valence_edge_in_r2scan_ev": 1.63, "notes_on_hse06": ["Here it lies above the conduction edge, so charge −1 is at best metastable."]}, {"charges": "−1/−2", "above_valence_edge_in_hse06_ev": 2.99, "below_conduction_edge_in_hse06_ev": -0.59, "above_valence_edge_in_r2scan_ev": 2.09, "notes_on_hse06": ["Here it lies above the conduction edge, so charge −2 is at best metastable."]}, {"charges": "−2/−3", "above_valence_edge_in_hse06_ev": null, "below_conduction_edge_in_hse06_ev": null, "notes_on_hse06": ["Here there is no value, as a carrier is spread over the cell at charge −3."]}, {"charges": "−3/−4", "above_valence_edge_in_hse06_ev": null, "below_conduction_edge_in_hse06_ev": null, "notes_on_hse06": ["Here there is no value, as a carrier is spread over the cell at charge −3."]}, {"charges": "+4/+2", "above_valence_edge_in_hse06_ev": 2.35, "below_conduction_edge_in_hse06_ev": 0.05, "above_valence_edge_in_r2scan_ev": 1.35}, {"charges": "+2/0", "above_valence_edge_in_hse06_ev": 2.89, "below_conduction_edge_in_hse06_ev": -0.48, "above_valence_edge_in_r2scan_ev": 1.9, "notes_on_hse06": ["Here it lies above the conduction edge, so charge 0 is at best metastable."]}, {"charges": "−2/−4", "above_valence_edge_in_hse06_ev": 3.66, "below_conduction_edge_in_hse06_ev": -1.25, "above_valence_edge_in_r2scan_ev": 2.69, "notes_on_hse06": ["Here it lies above the conduction edge, so charge −4 is at best metastable."]}], "vertical_levels": [{"from_charge": "0", "to_charge": "+1", "above_valence_edge_in_hse06_ev": 0.64, "below_conduction_edge_in_hse06_ev": 1.76}, {"from_charge": "−1", "to_charge": "0", "above_valence_edge_in_hse06_ev": 1.03, "below_conduction_edge_in_hse06_ev": 1.37}, {"from_charge": "−2", "to_charge": "−1", "above_valence_edge_in_hse06_ev": 1.62, "below_conduction_edge_in_hse06_ev": 0.79}, {"from_charge": "−4", "to_charge": "−3", "above_valence_edge_in_hse06_ev": 0.88, "below_conduction_edge_in_hse06_ev": 1.53}], "u_by_charge_in_hse06_ev": {"−1": 0.36}, "states_in_hse06": [{"charge": "+4", "unpaired_electrons": 0, "lowest_of_the_charges_tried_at_fermi_levels": "below 2.35 eV", "formation_energy_in_r2scan_ev": -2.69, "correction_included_in_hse06_ev": 1.8, "bonds_of_the_added_C": "O at 1.26, O at 1.28, O at 1.31 Å", "unpaired_electrons_tried_in_either_method": [0], "starts": {"HSE06": 1, "r²SCAN": 16}, "largest_force_ev_per_angstrom": 0.029, "relaxed_positions_of_atoms_that_moved_over_0.15_angstrom": {"O1": [6.53, 1.08, 1.52], "O3": [3.47, 7.15, 9.92], "O4": [1.9, 7.14, 5.02], "O5": [9.14, 5.65, 8.97], "O6": [9.74, 5.86, 1.45], "O8": [4.7, 1.67, 10.26], "O9": [7.75, 2.32, 9.48], "O10": [3.04, 1.57, 7.81], "O13": [0.9, 9.7, 4.35], "O14": [3.78, 4.66, 0.58], "O15": [1.66, 6.53, 1.67], "O16": [9.75, 3.63, 10.49], "O20": [0.2, 5.41, 4.03], "O21": [3.85, 10.11, 10.1], "O23": [9.9, 3.35, 4.71], "O24": [1.69, 2.08, 10.48], "O25": [6.45, 4.94, 9.71], "O26": [8.71, 6.62, 6.29], "O27": [9.62, 11.18, 8.67], "O28": [8.77, 8.8, 1.2], "O30": [11.02, 5.61, 7.23], "O35": [1.26, 3.52, 2.12], "O36": [5.89, 9.23, 1.27], "O37": [0.9, 10.77, 9.09], "O38": [10.68, 8.89, 6.79], "O44": [6.0, 7.7, 9.58], "O45": [0.69, 8.7, 0.45], "O46": [1.83, 4.48, 9.11], "O47": [11.27, 7.32, 9.26], "O48": [5.46, 9.64, 7.42], "O49": [2.6, 8.54, 7.76], "O53": [9.51, 0.55, 0.27], "O56": [4.76, 6.73, 1.92], "O60": [6.91, 1.08, 7.31], "O63": [7.31, 6.75, 0.89], "Sn65": [10.76, 4.36, 8.84], "Sn66": [9.82, 7.26, 7.78], "Sn68": [8.27, 5.02, 10.66], "Sn70": [7.33, 10.04, 7.81], "Sn71": [2.8, 0.85, 9.55], "Sn73": [8.12, 2.13, 0.71], "Sn74": [10.25, 9.9, 2.01], "Sn79": [1.86, 8.83, 5.95], "Sn80": [7.56, 8.52, 10.53], "Sn81": [4.86, 6.3, -0.04], "Zn85": [5.04, 9.74, 5.62], "Zn86": [2.56, 8.21, 0.94], "Zn89": [4.44, 8.6, 8.69], "Zn92": [0.89, 7.14, 3.34], "Zn93": [12.06, 9.09, 9.45], "Zn95": [0.53, 1.73, 1.48], "Zn96": [11.06, 7.0, 0.57], "Zn101": [7.18, 7.58, 5.66], "Zn102": [3.21, 5.62, 2.36], "Zn103": [2.91, 3.05, 3.51], "Zn105": [1.99, 3.97, 0.29], "C106": [10.21, 0.28, 9.68]}}, {"charge": "+3", "unpaired_electrons": 1, "carriers": "some spread over the cell", "bonds_of_the_added_C": "O at 1.26, O at 1.28, O at 1.31 Å", "atoms_with_most_spin": [{"atom": "Sn73", "spin": 0.03, "from_the_added_atom_angstrom": 3.0, "bonds": "O at 2.01, O at 2.04, O at 2.08, O at 2.08, O at 2.17, O at 2.25 Å"}], "other_minima": [{"uncorrected_energy_over_this_in_hse06_ev": 2.11, "unpaired_electrons": 1, "carriers": "some trapped elsewhere in the film"}], "unpaired_electrons_tried_in_either_method": [1], "starts": {"HSE06": 3, "r²SCAN": 36}, "largest_force_ev_per_angstrom": 0.041, "relaxed_positions_of_atoms_that_moved_over_0.15_angstrom": {"O1": [6.52, 1.07, 1.52], "O3": [3.47, 7.15, 9.93], "O4": [1.89, 7.14, 5.02], "O5": [9.13, 5.64, 8.95], "O6": [9.74, 5.86, 1.45], "O8": [4.69, 1.67, 10.26], "O9": [7.75, 2.32, 9.47], "O10": [3.06, 1.57, 7.8], "O13": [0.9, 9.7, 4.35], "O14": [3.78, 4.66, 0.58], "O15": [1.67, 6.54, 1.67], "O16": [9.76, 3.63, 10.48], "O20": [0.2, 5.41, 4.02], "O21": [3.85, 10.1, 10.11], "O24": [1.68, 2.08, 10.46], "O25": [6.45, 4.93, 9.71], "O26": [8.72, 6.63, 6.27], "O27": [9.61, 11.18, 8.66], "O28": [8.76, 8.79, 1.19], "O30": [11.02, 5.61, 7.22], "O35": [1.27, 3.52, 2.12], "O36": [5.88, 9.23, 1.26], "O37": [0.89, 10.75, 9.07], "O38": [10.67, 8.89, 6.79], "O44": [6.0, 7.7, 9.58], "O45": [0.69, 8.7, 0.44], "O46": [1.85, 4.48, 9.09], "O47": [11.27, 7.31, 9.25], "O48": [5.46, 9.65, 7.43], "O49": [2.6, 8.54, 7.76], "O50": [1.05, 10.88, 1.89], "O53": [9.51, 0.52, 0.26], "O56": [4.76, 6.73, 1.92], "O60": [6.9, 1.09, 7.3], "O63": [7.31, 6.74, 0.89], "Sn65": [10.77, 4.35, 8.84], "Sn66": [9.82, 7.26, 7.78], "Sn68": [8.27, 5.02, 10.66], "Sn70": [7.32, 10.05, 7.8], "Sn71": [2.8, 0.85, 9.54], "Sn73": [8.12, 2.12, 0.71], "Sn74": [10.25, 9.9, 2.0], "Sn79": [1.86, 8.84, 5.95], "Sn80": [7.56, 8.52, 10.52], "Sn81": [4.87, 6.29, -0.04], "Zn85": [5.04, 9.75, 5.62], "Zn86": [2.56, 8.22, 0.94], "Zn89": [4.44, 8.6, 8.69], "Zn92": [0.89, 7.15, 3.34], "Zn93": [12.07, 9.08, 9.45], "Zn95": [0.53, 1.74, 1.47], "Zn96": [11.06, 6.99, 0.57], "Zn101": [7.18, 7.59, 5.66], "Zn102": [3.21, 5.62, 2.35], "Zn103": [2.9, 3.05, 3.49], "Zn105": [2.0, 3.96, 0.28], "C106": [10.2, 0.26, 9.67]}}, {"charge": "+2", "unpaired_electrons": 0, "carriers": "on or beside the defect", "lowest_of_the_charges_tried_at_fermi_levels": "above 2.35 eV", "formation_energy_in_r2scan_ev": 0.0, "correction_included_in_hse06_ev": 0.57, "bonds_of_the_added_C": "O at 1.25, O at 1.26, Sn at 2.17 Å", "other_minima": [{"uncorrected_energy_over_this_in_hse06_ev": 0.13, "unpaired_electrons": 0}], "unpaired_electrons_tried_in_either_method": [0, 2], "starts": {"HSE06": 2, "r²SCAN": 44}, "largest_force_ev_per_angstrom": 0.014, "relaxed_positions_of_atoms_that_moved_over_0.15_angstrom": {"O5": [9.01, 5.59, 8.81], "O9": [7.71, 2.73, 9.42], "O12": [9.52, 0.97, 6.09], "O15": [1.74, 6.61, 1.82], "O16": [9.8, 3.79, 10.54], "O18": [6.0, 6.64, 6.8], "O20": [0.24, 5.32, 4.05], "O21": [3.87, 10.1, 10.07], "O23": [9.94, 3.29, 4.65], "O25": [6.26, 4.96, 9.65], "O26": [8.8, 6.65, 6.17], "O27": [9.45, 11.34, 8.83], "O30": [11.06, 5.66, 7.3], "O36": [5.83, 9.25, 1.25], "O37": [1.55, 10.31, 8.07], "O44": [5.95, 7.69, 9.62], "O45": [0.7, 8.65, 0.53], "O46": [1.83, 4.48, 9.14], "O47": [11.19, 7.4, 9.29], "O48": [5.45, 9.7, 7.45], "O53": [9.78, -0.2, 0.12], "Sn67": [8.68, 2.04, 7.67], "Sn70": [7.31, 10.07, 7.83], "Sn73": [8.05, 2.12, 0.68], "Sn74": [10.24, 9.81, 2.09], "Zn85": [5.02, 9.65, 5.64], "Zn86": [2.57, 8.29, 0.98], "Zn89": [4.43, 8.58, 8.7], "Zn92": [0.91, 7.15, 3.46], "Zn93": [11.51, 9.32, 9.55], "Zn95": [0.56, 1.62, 1.39], "Zn96": [11.24, 6.94, 0.61], "Zn99": [6.66, 5.14, 7.73], "Zn101": [7.23, 7.59, 5.59], "Zn102": [3.23, 5.61, 2.39], "Zn103": [2.9, 3.04, 3.48], "C106": [9.32, 0.51, 10.15]}}, {"charge": "+1", "unpaired_electrons": 1, "carriers": "some spread over the cell", "bonds_of_the_added_C": "O at 1.25, O at 1.26, Sn at 2.17 Å", "atoms_with_most_spin": [{"atom": "Sn70", "spin": 0.03, "from_the_added_atom_angstrom": 3.5, "bonds": "O at 1.93, O at 2.00, O at 2.03, O at 2.09, O at 2.12 Å"}], "other_minima": [{"uncorrected_energy_over_this_in_hse06_ev": 0.1, "unpaired_electrons": 1}], "unpaired_electrons_tried_in_either_method": [1], "starts": {"HSE06": 3, "r²SCAN": 46}, "largest_force_ev_per_angstrom": 0.012, "relaxed_positions_of_atoms_that_moved_over_0.15_angstrom": {"O5": [9.01, 5.59, 8.82], "O9": [7.7, 2.71, 9.42], "O12": [9.52, 0.97, 6.09], "O15": [1.74, 6.61, 1.83], "O16": [9.79, 3.76, 10.55], "O18": [6.0, 6.64, 6.81], "O20": [0.25, 5.33, 4.04], "O21": [3.86, 10.1, 10.08], "O25": [6.27, 4.96, 9.66], "O26": [8.8, 6.65, 6.17], "O27": [9.47, 11.33, 8.82], "O30": [11.06, 5.65, 7.3], "O36": [5.84, 9.25, 1.25], "O37": [1.55, 10.31, 8.06], "O44": [5.94, 7.69, 9.62], "O45": [0.71, 8.65, 0.53], "O46": [1.85, 4.48, 9.14], "O47": [11.2, 7.39, 9.29], "O48": [5.44, 9.72, 7.46], "O53": [9.78, -0.21, 0.11], "Sn67": [8.68, 2.05, 7.67], "Sn70": [7.3, 10.08, 7.83], "Sn73": [8.06, 2.12, 0.68], "Sn74": [10.24, 9.82, 2.09], "Zn85": [5.02, 9.66, 5.65], "Zn86": [2.57, 8.29, 0.98], "Zn89": [4.43, 8.58, 8.71], "Zn92": [0.91, 7.15, 3.47], "Zn93": [11.52, 9.31, 9.55], "Zn95": [0.56, 1.62, 1.38], "Zn96": [11.25, 6.93, 0.61], "Zn101": [7.23, 7.59, 5.6], "Zn102": [3.23, 5.6, 2.39], "Zn103": [2.9, 3.04, 3.47], "C106": [9.33, 0.51, 10.15]}}, {"charge": "0", "unpaired_electrons": 0, "carriers": "on or beside the defect", "formation_energy_in_r2scan_ev": 3.81, "bonds_of_the_added_C": "O at 1.21, Sn at 2.12, Sn at 2.19 Å", "other_minima": [{"uncorrected_energy_over_this_in_hse06_ev": -0.05, "unpaired_electrons": 0, "carriers": "some spread over the cell"}], "unpaired_electrons_tried_in_either_method": [0, 2], "starts": {"HSE06": 3, "r²SCAN": 40}, "largest_force_ev_per_angstrom": 0.048, "relaxed_positions_of_atoms_that_moved_over_0.15_angstrom": {"O19": [8.13, 9.45, 6.01], "O24": [1.9, 1.74, 10.52], "O37": [1.58, 10.44, 7.83], "O38": [10.79, 8.72, 7.33], "O53": [10.28, 0.85, -0.4], "Sn69": [9.71, 10.1, 5.05], "Sn73": [7.98, 2.04, 0.82], "Zn93": [10.82, 9.82, 9.02], "Zn95": [0.66, 1.63, 1.56], "Zn103": [2.85, 3.09, 3.51], "C106": [9.78, 0.52, 11.11]}}, {"charge": "−1", "unpaired_electrons": 1, "carriers": "on or beside the defect", "formation_energy_in_r2scan_ev": 5.44, "correction_included_in_hse06_ev": 0.02, "bonds_of_the_added_C": "O at 1.34, Zn at 2.02, Zn at 2.03, Sn at 2.11 Å", "atoms_with_most_spin": [{"atom": "C106", "spin": 0.54}, {"atom": "O8", "spin": 0.2, "from_the_added_atom_angstrom": 1.3, "bonds": "C at 1.34, Zn at 2.05, Sn at 2.17 Å"}], "unpaired_electrons_tried_in_either_method": [1, 3], "starts": {"HSE06": 1, "r²SCAN": 43}, "largest_force_ev_per_angstrom": 0.03, "relaxed_positions_of_atoms_that_moved_over_0.15_angstrom": {"O8": [3.32, 1.95, 10.34], "O10": [3.16, 1.53, 7.74], "O14": [3.71, 4.71, 0.73], "O18": [5.99, 6.67, 6.85], "O21": [3.73, 9.97, 10.07], "O24": [0.78, 1.01, 9.98], "O25": [6.31, 4.86, 9.69], "O29": [2.01, 3.37, 5.82], "O32": [4.65, 1.72, 5.23], "O34": [3.23, 10.1, 5.33], "O35": [1.12, 3.35, 1.71], "O37": [1.46, 10.27, 7.83], "O49": [3.04, 8.05, 7.49], "O53": [9.06, 0.25, 0.61], "Zn85": [5.06, 9.54, 5.72], "Zn89": [4.52, 8.54, 8.64], "Zn93": [10.74, 10.6, 9.55], "Zn97": [3.0, 1.0, 5.99], "Zn98": [5.01, 3.29, 1.09], "Zn99": [7.0, 5.33, 7.73], "Zn100": [5.9, 2.81, 9.17], "Zn103": [3.22, 3.04, 4.08], "Zn105": [2.1, 3.8, 0.12], "C106": [4.65, 1.82, 10.41]}}, {"charge": "−2", "unpaired_electrons": 0, "carriers": "on or beside the defect", "formation_energy_in_r2scan_ev": 7.53, "correction_included_in_hse06_ev": 0.22, "bonds_of_the_added_C": "O at 1.46, Zn at 1.92, Zn at 1.94, Sn at 2.07 Å", "other_minima": [{"uncorrected_energy_over_this_in_hse06_ev": 0.46, "unpaired_electrons": 2, "carriers": "some away from the defect"}], "unpaired_electrons_tried_in_either_method": [0, 2], "starts": {"HSE06": 2, "r²SCAN": 32}, "largest_force_ev_per_angstrom": 0.037, "relaxed_positions_of_atoms_that_moved_over_0.15_angstrom": {"O8": [3.22, 1.85, 10.42], "O9": [8.07, 2.59, 9.66], "O14": [3.7, 4.7, 0.8], "O16": [10.06, 4.13, 10.61], "O18": [6.0, 6.59, 6.83], "O21": [3.7, 9.94, 10.07], "O24": [0.76, 1.04, 9.96], "O26": [8.76, 6.67, 6.08], "O37": [1.48, 10.32, 7.84], "O49": [3.05, 8.08, 7.5], "O53": [9.09, 0.24, 0.64], "Zn85": [5.06, 9.69, 5.71], "Zn89": [4.51, 8.57, 8.67], "Zn93": [10.76, 10.61, 9.55], "Zn100": [5.38, 1.95, 8.59], "Zn102": [3.07, 5.85, 2.36], "Zn105": [2.17, 3.71, 0.13], "C106": [4.68, 1.77, 10.37]}}, {"charge": "−3", "unpaired_electrons": 1, "carriers": "some spread over the cell", "bonds_of_the_added_C": "O at 1.46, Zn at 1.92, Zn at 1.94, Sn at 2.07 Å", "atoms_with_most_spin": [{"atom": "Sn73", "spin": 0.03, "from_the_added_atom_angstrom": 3.8, "bonds": "O at 1.96, O at 2.00, O at 2.03, O at 2.05, O at 2.12 Å"}], "unpaired_electrons_tried_in_either_method": [1], "starts": {"HSE06": 2, "r²SCAN": 31}, "largest_force_ev_per_angstrom": 0.023, "relaxed_positions_of_atoms_that_moved_over_0.15_angstrom": {"O8": [3.23, 1.85, 10.42], "O9": [8.07, 2.59, 9.65], "O14": [3.69, 4.7, 0.8], "O16": [10.06, 4.12, 10.61], "O18": [6.01, 6.59, 6.83], "O21": [3.7, 9.94, 10.07], "O24": [0.75, 1.05, 9.95], "O26": [8.76, 6.67, 6.07], "O37": [1.48, 10.32, 7.83], "O49": [3.05, 8.08, 7.5], "O53": [9.09, 0.23, 0.62], "Zn85": [5.06, 9.69, 5.72], "Zn89": [4.5, 8.58, 8.67], "Zn93": [10.76, 10.6, 9.55], "Zn100": [5.4, 1.96, 8.6], "Zn105": [2.17, 3.72, 0.13], "C106": [4.68, 1.77, 10.37]}}, {"charge": "−4", "unpaired_electrons": 0, "carriers": "on or beside the defect", "formation_energy_in_r2scan_ev": 12.91, "correction_included_in_hse06_ev": 0.98, "bonds_of_the_added_C": "Sn at 2.07, Sn at 2.11, Sn at 2.12, Sn at 2.16 Å", "other_minima": [{"uncorrected_energy_over_this_in_hse06_ev": 0.07, "unpaired_electrons": 0}], "unpaired_electrons_tried_in_either_method": [0], "starts": {"HSE06": 2, "r²SCAN": 28}, "largest_force_ev_per_angstrom": 0.011, "relaxed_positions_of_atoms_that_moved_over_0.15_angstrom": {"O2": [9.47, 8.32, 9.62], "O3": [3.51, 6.99, 10.04], "O6": [9.99, 6.17, 1.74], "O7": [7.76, 8.22, 7.79], "O9": [8.07, 2.59, 9.59], "O11": [5.14, 3.53, 7.46], "O14": [3.75, 4.54, 0.62], "O16": [10.13, 4.17, 10.59], "O19": [7.88, 9.82, 5.79], "O22": [6.89, 3.8, 1.35], "O25": [6.31, 4.79, 9.69], "O26": [8.81, 6.68, 6.05], "O27": [9.21, 11.13, 8.47], "O28": [8.45, 8.86, 1.54], "O31": [9.6, 2.76, 2.19], "O35": [1.5, 3.7, 1.98], "O45": [0.5, 8.86, 0.23], "O46": [2.05, 4.18, 9.0], "O47": [11.34, 6.63, 9.2], "O48": [5.44, 9.78, 7.36], "Sn66": [9.57, 7.28, 7.83], "Sn68": [8.18, 4.64, 10.55], "Sn70": [7.38, 10.18, 7.75], "Sn73": [7.69, 0.95, -0.03], "Sn80": [7.6, 8.43, 10.49], "Sn81": [4.86, 6.17, 0.08], "Zn85": [5.01, 9.76, 5.57], "Zn86": [2.48, 8.46, 0.7], "Zn90": [9.01, 1.93, 3.9], "Zn93": [10.6, 9.92, 9.41], "Zn95": [0.08, 1.46, 1.02], "Zn100": [5.31, 1.9, 8.56], "Zn101": [7.25, 7.75, 5.8], "Zn102": [2.94, 5.56, 2.21], "C106": [6.7, -0.57, 9.88]}}]}